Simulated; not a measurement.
{"formula": "W3MoSe2S6", "space_group": "P-6m2", "property": "electric field gradients and quadrupole couplings", "method": {"name": "r²SCAN+rVV10", "program": "dft", "known_error": "In our tests on 74 crystals, 83 quadrupole couplings of various elements lay typically 10% from the measured ones, and within 25% four times in five, though small ones can be far off."}, "notes": ["The gradients are for atoms at rest. Vzz is the tensor's principal value of largest size. A coupling is the size of eQVzz/h, for the isotope's tabulated quadrupole moment Q (Stone, IAEA, INDC(NDS)-0833, 2021). A site's number counts its element's sites in the structure's order.", "Spin–orbit coupling is left out, which can move the gradients at and beside W. In our tests it moved some heavy elements' by next to nothing, and Bi's in Bi₂Se₃ by over half.", "We haven't compared a gradient at W1 and W2 with measurement, so the known error doesn't cover it.", "The remaining notes are on the crystal's structure and ground state.", "With spin–orbit coupling a gap in r²SCAN+rVV10 is usually too narrow, so it needn't be nearer the real one than the gap without."], "caution": "The crystal's structure or ground state is in some doubt; see the notes after the results.", "structure": {"cell": {"a": 3.202, "c": 25.292}, "sites": [["W", "1a", 0, 0, 0], ["W", "2h", "1/3", "2/3", 0.2546], ["Mo", "1b", 0, 0, 0.5], ["Se", "2h", "1/3", "2/3", 0.0673], ["S", "2g", 0, 0, 0.1932], ["S", "2g", 0, 0, 0.3159], ["S", "2h", "1/3", "2/3", 0.4389]], "relaxed_in": "r²SCAN+rVV10", "starting_structure": "a calculated one from the Alexandria database"}, "values": {"sites": {"W1": {"Vzz_1e21_V_per_m2": -13.6, "asymmetry": 0.0}, "W2": {"Vzz_1e21_V_per_m2": -18.3, "asymmetry": 0.0}, "Mo": {"Vzz_1e21_V_per_m2": -8.15, "asymmetry": 0.0, "isotope": "95Mo", "quadrupole_coupling_size_MHz": 4.33, "highest_NQR_line_MHz": 1.3}, "Se": {"Vzz_1e21_V_per_m2": -6.8, "asymmetry": 0.0}, "S1": {"Vzz_1e21_V_per_m2": -4.95, "asymmetry": 0.0, "Vzz_axis": "along c", "isotope": "33S", "quadrupole_coupling_size_MHz": 8.3, "highest_NQR_line_MHz": 4.15}, "S2": {"Vzz_1e21_V_per_m2": -4.99, "asymmetry": 0.0, "Vzz_axis": "along c", "isotope": "33S", "quadrupole_coupling_size_MHz": 8.37, "highest_NQR_line_MHz": 4.18}, "S3": {"Vzz_1e21_V_per_m2": -5.69, "asymmetry": 0.0, "Vzz_axis": "along c", "isotope": "33S", "quadrupole_coupling_size_MHz": 9.55, "highest_NQR_line_MHz": 4.77}}}, "ground_state": {"method": "r²SCAN+rVV10", "program": "dft", "energy_above_hull_meV_per_atom": 26, "magnetic_order": "none"}, "notes_on_the_results": {"notes": ["By Löwdin's projections, S1's p orbital along the axis of Vzz holds 1.56 electrons, and the two across it 1.40 each on average; S2's p orbital along the axis of Vzz holds 1.55 electrons, and the two across it 1.40 each on average; S3's p orbital along the axis of Vzz holds 1.55 electrons, and the two across it 1.39 each on average. These counts move charge from anions to cations, so they compare only between sites with like neighbours, and to about 0.03 electron. In our tests an imbalance of under 0.2 electron followed the gradient poorly.", "The remaining notes are on the crystal's structure and ground state.", "The crystal's relaxation began in space group P3m1 with 12 atoms in the primitive cell, and ended within 0.03 Å of the higher symmetry of space group P-6m2.", "At its size, the gap in r²SCAN+rVV10 is typically 20 to 40% too narrow, by our tests, and can be under half the real one."]}, "run_times": {"this_property": ["r²SCAN+rVV10 single point with electric field gradients (12 atoms, 288 k-points): 25 s on 4 vCPUs (AMD EPYC).", "r²SCAN+rVV10 single point (12 atoms, 288 k-points): 38 s on 4 vCPUs (AMD EPYC).", "Together these used 4.2 vCPU-minutes."]}}